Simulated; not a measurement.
{"material": "amorphous Al₂O₃ on Si", "family": "amorphous insulators on silicon, germanium and other cubic channels", "design": {"channel": "Si", "host": "Al", "guest": null, "share": 0.2, "nitrogen": 0}, "what": "one periodic stack of amorphous Al₂O₃ and Si(001), with two interfaces", "formula": "Al54O97Si88", "method": "A stack is periodic, with two abrupt interfaces on Si(001), and has no native oxide, interlayer, hydrogen or fixed charge. The insulator has just enough extra anions to take the electrons of the faces' cut bonds. The insulator was melted and quenched between the faces by the learned potential PET-MAD, with every mass set to 25 u, under restraints that keep the channel whole, its back bonds free of anions, the anions apart and the film unpolarised. Then r²SCAN relaxed it for up to about eight steps at one k-point, with the channel's inner planes held, and lined up the two sides by the potentials at their atoms. The insulator's edges are medians over 6 cells of the glass alone, which PET-MAD quenched and r²SCAN relaxed. They are from PBE0 with 1/ε∞ of exact exchange, in one snapshot of PET-MAD's zero-point and 300 K vibrations. The channel's edges are HSE06's at r²SCAN's lattice, with the valence edge raised as spin–orbit coupling raises r²SCAN's. The code is our DFT code, but for the channel's lattice and spin–orbit shift and the glass's ε∞, which are VASP's.", "check_against_measurements": {"summary": "This method failed its check, against internal photoemission from one group on 12 channels and photoemission from seven groups on silicon. Between channels, a change in the insulator's conduction edge over the channel's valence edge was 0.68 eV off (root mean square), where 0.5 was allowed and predicting no change gives 0.70. A change of insulator was 0.69 eV off for electrons, against 0.64, and 0.87 for holes, against 0.92. Without silica, both were about twice as far off as predicting no change. Against internal photoemission, the conduction edges of insulators other than silica lay 0.5 eV too low on silicon, on average, and 0.5 eV too high on germanium. Barriers for holes were 0.7 eV too high on average, and Al₂O₃'s and HfO₂'s on silicon 0.9 to 2.3 eV too high. Nine of the alloy channels weren't compared, SiGe among them. The channel's gap, which the barrier for electrons subtracts, is unchecked, as are the density, the permittivity and the bonds.", "properties": {}}, "caveats": ["The potential feels no long-range field, and it sets where the ions near the interface end up, and so the interface's dipole. Melting eight pairs again in r²SCAN moved their mean barriers by up to 0.7 eV, and the standard errors leave that out.", "A stack has a gap if r²SCAN gives it over 0.3 eV at its one k-point. The others are averaged in, and the mean is unsound if they are the majority.", "By our own rule, a cell is partly crystallised if its cations' strongest Bragg peak is over half a perfect crystal's. Glassy ones have 0.15 to 0.4 of it, and some lie between.", "The hybrid's gaps of these glasses can miss those of real films by about 2 eV either way. Silica's is 9.9 eV against a measured 8.9 (Afanas'ev and Stesmans, 2000)."], "why_null": "On silicon, melts by this potential put the conduction edges of Al₂O₃, AlN and ZrO₂ 0.9 to 1.7 eV below those from internal photoemission, so such melts' barriers are left null where the cations are mostly Al or mostly Zr.", "against_photoemission": "In this design's mean, the insulator's conduction edge over the channel's valence edge is 1.12 eV below the median of 4 series of measurements (whose values span 0.6 eV), and the barrier for holes is 1.76 eV above the median of 6 series of measurements (whose values span 1.0 eV).", "this_stack": {"electron_barrier_ev": null, "hole_barrier_ev": null, "r2scan_gap_at_one_k_point_ev": 0.578}, "mean_of_all_stacks": {"electron_barrier_ev": null, "hole_barrier_ev": null, "percent_with_a_gap": 90.0}, "partly_crystallised": false, "strongest_bragg_peak_of_the_cations": 0.232, "mean_atom_of_the_channel_faces": {"bonds_to_insulator_anions": 2.0, "bonds_to_insulator_cations": 0.062, "bonds_along_the_face": 0.0, "share_with_under_four_bonds": 0.062}, "largest_force_left_ev_angstrom": 0.077, "quench_ps": 14.1, "structure_from_learned_potential": {"lattice_angstrom": [[10.88, 0.0, 0.0], [0.0, 10.88, 0.0], [0.0, 0.0, 31.202]], "sites_fractional": [["Si", 0.0259, 0.0151, 0.4366], ["Si", 0.2151, 0.2406, 0.4445], ["Si", 0.0214, 0.5354, 0.4356], ["Si", 0.2443, 0.7248, 0.4335], ["Si", 0.5166, 0.0067, 0.4379], ["Si", 0.7341, 0.2297, 0.4336], ["Si", 0.5294, 0.5176, 0.4317], ["Si", 0.733, 0.7308, 0.4357], ["Si", 0.1212, 0.3782, 0.3952], ["Si", 0.3712, 0.132, 0.4001], ["Si", 0.1343, 0.8745, 0.3934], ["Si", 0.3798, 0.6177, 0.3894], ["Si", 0.6327, 0.3742, 0.3902], ["Si", 0.8798, 0.1201, 0.3931], ["Si", 0.6248, 0.8727, 0.3924], ["Si", 0.8772, 0.6318, 0.3914], ["Si", 0.9994, 0.2523, 0.3498], ["Si", 0.2556, 0.0051, 0.3509], ["Si", 0.0033, 0.756, 0.3488], ["Si", 0.2485, 0.4949, 0.3487], ["Si", 0.4972, 0.2487, 0.3507], ["Si", 0.7508, 0.9994, 0.3491], ["Si", 0.4992, 0.7509, 0.348], ["Si", 0.7561, 0.502, 0.348], ["Si", 0.125, 0.125, 0.3051], ["Si", 0.375, 0.375, 0.3051], ["Si", 0.125, 0.625, 0.3051], ["Si", 0.375, 0.875, 0.3051], ["Si", 0.625, 0.125, 0.3051], ["Si", 0.875, 0.375, 0.3051], ["Si", 0.625, 0.625, 0.3051], ["Si", 0.875, 0.875, 0.3051], ["Si", 0.0, 0.0, 0.2615], ["Si", 0.25, 0.25, 0.2615], ["Si", 0.0, 0.5, 0.2615], ["Si", 0.25, 0.75, 0.2615], ["Si", 0.5, 0.0, 0.2615], ["Si", 0.75, 0.25, 0.2615], ["Si", 0.5, 0.5, 0.2615], ["Si", 0.75, 0.75, 0.2615], ["Si", 0.125, 0.375, 0.2179], ["Si", 0.375, 0.125, 0.2179], ["Si", 0.125, 0.875, 0.2179], ["Si", 0.375, 0.625, 0.2179], ["Si", 0.625, 0.375, 0.2179], ["Si", 0.875, 0.125, 0.2179], ["Si", 0.625, 0.875, 0.2179], ["Si", 0.875, 0.625, 0.2179], ["Si", 0.0, 0.25, 0.1743], ["Si", 0.25, 0.0, 0.1743], ["Si", 0.0, 0.75, 0.1743], ["Si", 0.25, 0.5, 0.1743], ["Si", 0.5, 0.25, 0.1743], ["Si", 0.75, 0.0, 0.1743], ["Si", 0.5, 0.75, 0.1743], ["Si", 0.75, 0.5, 0.1743], ["Si", 0.125, 0.125, 0.1308], ["Si", 0.375, 0.375, 0.1308], ["Si", 0.125, 0.625, 0.1308], ["Si", 0.375, 0.875, 0.1308], ["Si", 0.625, 0.125, 0.1308], ["Si", 0.875, 0.375, 0.1308], ["Si", 0.625, 0.625, 0.1308], ["Si", 0.875, 0.875, 0.1308], ["Si", 0.0005, 0.003, 0.0859], ["Si", 0.2418, 0.2564, 0.0857], ["Si", 0.0006, 0.5031, 0.0863], ["Si", 0.2525, 0.7495, 0.0852], ["Si", 0.498, 0.0032, 0.0859], ["Si", 0.7462, 0.2524, 0.0851], ["Si", 0.5001, 0.5042, 0.0863], ["Si", 0.7465, 0.7547, 0.0897], ["Si", 0.1277, 0.389, 0.0387], ["Si", 0.3719, 0.1344, 0.0425], ["Si", 0.1194, 0.869, 0.041], ["Si", 0.3899, 0.638, 0.0404], ["Si", 0.6227, 0.3835, 0.0403], ["Si", 0.8805, 0.1339, 0.0416], ["Si", 0.6356, 0.8844, 0.0449], ["Si", 0.8663, 0.63, 0.0469], ["Si", 0.967, 0.2935, 0.9982], ["Si", 0.2492, 0.9987, 0.0034], ["Si", 0.9642, 0.764, 0.0005], ["Si", 0.2813, 0.4993, 0.9969], ["Si", 0.4742, 0.2804, 0.9982], ["Si", 0.7775, 0.9872, 0.9993], ["Si", 0.548, 0.7447, 0.9973], ["Si", 0.7507, 0.5152, 0.9971], ["O", 0.9385, 0.2599, 0.658], ["O", 0.8009, 0.6789, 0.7162], ["O", 0.8716, 0.721, 0.8812], ["O", 0.2269, 0.2965, 0.4922], ["Al", 0.219, 0.0006, 0.5978], ["Al", 0.4399, 0.7578, 0.8535], ["Al", 0.2816, 0.914, 0.6877], ["O", 0.8923, 0.0192, 0.6773], ["O", 0.4191, 0.7072, 0.6166], ["O", 0.7222, 0.0403, 0.9549], ["Al", 0.5175, 0.3653, 0.7833], ["Al", 0.9978, 0.7999, 0.5945], ["O", 0.4537, 0.3441, 0.7345], ["Al", 0.917, 0.6019, 0.9189], ["O", 0.6209, 0.5588, 0.6146], ["O", 0.2802, 0.5303, 0.5269], ["O", 0.1705, 0.0474, 0.869], ["O", 0.8646, 0.2932, 0.8008], ["Al", 0.0494, 0.3656, 0.6809], ["Al", 0.241, 0.9286, 0.9013], ["O", 0.245, 0.7542, 0.677], ["O", 0.3917, 0.8878, 0.8841], ["Al", 0.7327, 0.6943, 0.8509], ["Al", 0.7941, 0.318, 0.677], ["Al", 0.6628, 0.1485, 0.5058], ["O", 0.071, 0.0556, 0.612], ["O", 0.5235, 0.8337, 0.956], ["Al", 0.1, 0.9329, 0.7695], ["O", 0.1604, 0.8334, 0.5937], ["O", 0.7035, 0.9227, 0.7333], ["O", 0.9874, 0.6518, 0.5724], ["O", 0.7843, 0.7866, 0.4804], ["O", 0.0416, 0.4324, 0.5575], ["O", 0.7816, 0.5217, 0.9386], ["O", 0.7325, 0.0122, 0.5245], ["Al", 0.0293, 0.7539, 0.8654], ["O", 0.4125, 0.8677, 0.557], ["O", 0.3206, 0.7683, 0.4748], ["O", 0.1367, 0.966, 0.7063], ["O", 0.8756, 0.8785, 0.9851], ["O", 0.8616, 0.3985, 0.9978], ["O", 0.4803, 0.9846, 0.8061], ["Al", 0.681, 0.4335, 0.9027], ["Al", 0.8521, 0.9056, 0.5087], ["Al", 0.2109, 0.6847, 0.7256], ["O", 0.4245, 0.4542, 0.8162], ["O", 0.992, 0.6787, 0.9592], ["Al", 0.757, 0.0544, 0.7052], ["O", 0.0414, 0.3534, 0.7402], ["Al", 0.9956, 0.9012, 0.6901], ["Al", 0.7288, 0.9516, 0.5789], ["O", 0.669, 0.4316, 0.7696], ["O", 0.9705, 0.7721, 0.654], ["Al", 0.2604, 0.7234, 0.6205], ["O", 0.7718, 0.5593, 0.5431], ["O", 0.0142, 0.08, 0.7877], ["O", 0.6252, 0.1151, 0.4493], ["Al", 0.9106, 0.2456, 0.9018], ["Al", 0.3957, 0.3794, 0.868], ["Al", 0.5346, 0.6462, 0.652], ["O", 0.2105, 0.8052, 0.7629], ["Al", 0.8569, 0.4389, 0.8297], ["Al", 0.3297, 0.5874, 0.8032], ["O", 0.9598, 0.3815, 0.8708], ["O", 0.5291, 0.2111, 0.9572], ["O", 0.8157, 0.4588, 0.7007], ["O", 0.5602, 0.5787, 0.7051], ["Al", 0.2816, 0.4224, 0.6275], ["O", 0.1243, 0.1221, 0.4486], ["O", 0.257, 0.9892, 0.9529], ["Al", 0.5543, 0.3988, 0.6155], ["Al", 0.933, 0.1123, 0.6306], ["O", 0.0641, 0.6105, 0.7226], ["O", 0.6533, 0.8004, 0.5818], ["O", 0.1361, 0.2716, 0.821], ["O", 0.1608, 0.7885, 0.897], ["O", 0.028, 0.8736, 0.8274], ["Al", 0.454, 0.0202, 0.543], ["O", 0.266, 0.3326, 0.5805], ["O", 0.2436, 0.0197, 0.7892], ["O", 0.5815, 0.0585, 0.8857], ["O", 0.9544, 0.8619, 0.7435], ["O", 0.2088, 0.5689, 0.6156], ["O", 0.4904, 0.9465, 0.4875], ["O", 0.5672, 0.8094, 0.6617], ["Al", 0.2206, 0.6096, 0.9025], ["Al", 0.2436, 0.1414, 0.8288], ["Al", 0.4041, 0.2469, 0.567], ["O", 0.4908, 0.4026, 0.562], ["Al", 0.614, 0.1436, 0.627], ["O", 0.6153, 0.0601, 0.6771], ["O", 0.9605, 0.5008, 0.4806], ["Al", 0.3639, 0.9011, 0.7795], ["O", 0.3326, 0.9539, 0.6367], ["Al", 0.0151, 0.2414, 0.7832], ["O", 0.318, 0.0926, 0.5631], ["O", 0.3363, 0.6366, 0.8631], ["Al", 0.6537, 0.6416, 0.5644], ["O", 0.9283, 0.5371, 0.7957], ["O", 0.8845, 0.8834, 0.5659], ["O", 0.7676, 0.2095, 0.7226], ["O", 0.746, 0.2792, 0.9073], ["O", 0.5188, 0.6526, 0.5286], ["Al", 0.8044, 0.8033, 0.7541], ["O", 0.477, 0.4493, 0.473], ["O", 0.3848, 0.2138, 0.8459], ["O", 0.9736, 0.9631, 0.4812], ["O", 0.9927, 0.2503, 0.9493], ["O", 0.4833, 0.2373, 0.6164], ["Al", 0.5009, 0.853, 0.6068], ["O", 0.7792, 0.0901, 0.6086], ["Al", 0.0551, 0.5051, 0.7656], ["O", 0.4255, 0.4673, 0.6513], ["O", 0.5962, 0.7692, 0.8728], ["O", 0.7378, 0.5202, 0.8567], ["O", 0.2003, 0.3613, 0.6691], ["Al", 0.9224, 0.5365, 0.5325], ["O", 0.9155, 0.1104, 0.8737], ["Al", 0.1172, 0.4242, 0.8521], ["O", 0.6798, 0.305, 0.6394], ["O", 0.5279, 0.4076, 0.8961], ["O", 0.5666, 0.0083, 0.5929], ["Al", 0.4401, 0.7872, 0.5095], ["O", 0.1313, 0.6333, 0.4464], ["O", 0.6385, 0.6295, 0.9864], ["Al", 0.4229, 0.4783, 0.7093], ["O", 0.2474, 0.4272, 0.8846], ["O", 0.7453, 0.7374, 0.7988], ["Al", 0.5459, 0.9032, 0.9066], ["Al", 0.7303, 0.2771, 0.7721], ["O", 0.5193, 0.1678, 0.5304], ["O", 0.4107, 0.7436, 0.7988], ["O", 0.3711, 0.3825, 0.9833], ["Al", 0.4362, 0.5088, 0.5228], ["O", 0.7605, 0.2592, 0.4841], ["O", 0.2427, 0.5802, 0.9558], ["Al", 0.5611, 0.9201, 0.7016], ["Al", 0.0169, 0.0293, 0.8446], ["Al", 0.0579, 0.5336, 0.6013], ["O", 0.3206, 0.573, 0.7408], ["Al", 0.5177, 0.1118, 0.8347], ["Al", 0.1927, 0.4004, 0.5337], ["O", 0.1719, 0.5196, 0.8053], ["O", 0.9902, 0.5039, 0.6513], ["O", 0.4107, 0.9187, 0.7232], ["O", 0.6005, 0.2287, 0.8028], ["Al", 0.9326, 0.6245, 0.6856], ["Al", 0.7067, 0.5459, 0.7289], ["O", 0.0621, 0.5875, 0.8814], ["O", 0.6255, 0.6288, 0.4454], ["Al", 0.6482, 0.1557, 0.9267]]}, "structure_after_r2scan": {"lattice_angstrom": [[10.88, 0.0, 0.0], [0.0, 10.88, 0.0], [0.0, 0.0, 31.202]], "sites_fractional": [["Si", 0.0206, 0.0131, 0.4367], ["Si", 0.2123, 0.2356, 0.4438], ["Si", 0.0184, 0.5327, 0.435], ["Si", 0.2406, 0.7216, 0.433], ["Si", 0.5114, 0.0018, 0.4378], ["Si", 0.7298, 0.2252, 0.4343], ["Si", 0.5255, 0.5142, 0.4319], ["Si", 0.728, 0.7275, 0.4361], ["Si", 0.1192, 0.3755, 0.3955], ["Si", 0.3675, 0.1287, 0.4004], ["Si", 0.1307, 0.873, 0.3939], ["Si", 0.3775, 0.6155, 0.3895], ["Si", 0.6301, 0.3711, 0.391], ["Si", 0.8763, 0.1185, 0.3934], ["Si", 0.6215, 0.8695, 0.3926], ["Si", 0.874, 0.6303, 0.3919], ["Si", 0.9976, 0.2504, 0.3497], ["Si", 0.2524, 0.0025, 0.3508], ["Si", 0.0013, 0.7539, 0.3489], ["Si", 0.2467, 0.4932, 0.3486], ["Si", 0.4956, 0.2461, 0.3508], ["Si", 0.748, 0.9974, 0.3492], ["Si", 0.497, 0.7482, 0.3478], ["Si", 0.7538, 0.4998, 0.3483], ["Si", 0.125, 0.125, 0.3051], ["Si", 0.375, 0.375, 0.3051], ["Si", 0.125, 0.625, 0.3051], ["Si", 0.375, 0.875, 0.3051], ["Si", 0.625, 0.125, 0.3051], ["Si", 0.875, 0.375, 0.3051], ["Si", 0.625, 0.625, 0.3051], ["Si", 0.875, 0.875, 0.3051], ["Si", 0.0, 0.0, 0.2615], ["Si", 0.25, 0.25, 0.2615], ["Si", 0.0, 0.5, 0.2615], ["Si", 0.25, 0.75, 0.2615], ["Si", 0.5, 0.0, 0.2615], ["Si", 0.75, 0.25, 0.2615], ["Si", 0.5, 0.5, 0.2615], ["Si", 0.75, 0.75, 0.2615], ["Si", 0.125, 0.375, 0.2179], ["Si", 0.375, 0.125, 0.2179], ["Si", 0.125, 0.875, 0.2179], ["Si", 0.375, 0.625, 0.2179], ["Si", 0.625, 0.375, 0.2179], ["Si", 0.875, 0.125, 0.2179], ["Si", 0.625, 0.875, 0.2179], ["Si", 0.875, 0.625, 0.2179], ["Si", 0.0, 0.25, 0.1743], ["Si", 0.25, 0.0, 0.1743], ["Si", 0.0, 0.75, 0.1743], ["Si", 0.25, 0.5, 0.1743], ["Si", 0.5, 0.25, 0.1743], ["Si", 0.75, 0.0, 0.1743], ["Si", 0.5, 0.75, 0.1743], ["Si", 0.75, 0.5, 0.1743], ["Si", 0.125, 0.125, 0.1308], ["Si", 0.375, 0.375, 0.1308], ["Si", 0.125, 0.625, 0.1308], ["Si", 0.375, 0.875, 0.1308], ["Si", 0.625, 0.125, 0.1308], ["Si", 0.875, 0.375, 0.1308], ["Si", 0.625, 0.625, 0.1308], ["Si", 0.875, 0.875, 0.1308], ["Si", 0.0011, 0.0011, 0.0862], ["Si", 0.2437, 0.2532, 0.0859], ["Si", 0.0027, 0.4998, 0.0865], ["Si", 0.255, 0.7467, 0.0856], ["Si", 0.4998, 0.9999, 0.0864], ["Si", 0.7475, 0.2499, 0.0856], ["Si", 0.5014, 0.502, 0.0864], ["Si", 0.7482, 0.7525, 0.09], ["Si", 0.1285, 0.3834, 0.0388], ["Si", 0.3734, 0.129, 0.0426], ["Si", 0.1182, 0.8628, 0.0418], ["Si", 0.3894, 0.6332, 0.0404], ["Si", 0.623, 0.3779, 0.0411], ["Si", 0.8792, 0.1296, 0.0421], ["Si", 0.6354, 0.88, 0.045], ["Si", 0.8664, 0.6242, 0.0478], ["Si", 0.9674, 0.2871, 0.9993], ["Si", 0.2493, 0.9909, 0.0044], ["Si", 0.9635, 0.7575, 0.0017], ["Si", 0.2828, 0.4911, 0.9982], ["Si", 0.4758, 0.2737, 0.9991], ["Si", 0.7784, 0.9805, 0.0004], ["Si", 0.5493, 0.7365, 0.9988], ["Si", 0.7507, 0.5086, 0.9986], ["O", 0.9298, 0.2464, 0.6588], ["O", 0.7945, 0.665, 0.7166], ["O", 0.8683, 0.7044, 0.881], ["O", 0.2264, 0.2914, 0.492], ["Al", 0.2124, 0.987, 0.5983], ["Al", 0.436, 0.7431, 0.8539], ["Al", 0.2737, 0.9016, 0.6882], ["O", 0.8854, 0.0064, 0.6789], ["O", 0.4116, 0.6968, 0.618], ["O", 0.7222, 0.0301, 0.9553], ["Al", 0.5085, 0.3487, 0.7832], ["Al", 0.99, 0.79, 0.5952], ["O", 0.444, 0.3306, 0.7344], ["Al", 0.9133, 0.5911, 0.9208], ["O", 0.6128, 0.5483, 0.6149], ["O", 0.2726, 0.5233, 0.5288], ["O", 0.1663, 0.0317, 0.8699], ["O", 0.8571, 0.2772, 0.8016], ["Al", 0.0406, 0.3515, 0.6816], ["Al", 0.2387, 0.9142, 0.9026], ["O", 0.2361, 0.7423, 0.6775], ["O", 0.3889, 0.8725, 0.8848], ["Al", 0.729, 0.6775, 0.8512], ["Al", 0.786, 0.3053, 0.6775], ["Al", 0.6552, 0.142, 0.5064], ["O", 0.0637, 0.0389, 0.6144], ["O", 0.5228, 0.8209, 0.9563], ["Al", 0.0928, 0.9182, 0.7706], ["O", 0.154, 0.8206, 0.5944], ["O", 0.696, 0.9094, 0.7342], ["O", 0.9794, 0.642, 0.5735], ["O", 0.7769, 0.7822, 0.4816], ["O", 0.0334, 0.4233, 0.5574], ["O", 0.7771, 0.5112, 0.9388], ["O", 0.7256, 0.0065, 0.526], ["Al", 0.0267, 0.7376, 0.8662], ["O", 0.406, 0.8586, 0.5574], ["O", 0.3152, 0.7615, 0.4754], ["O", 0.1298, 0.9533, 0.7076], ["O", 0.8765, 0.8724, 0.9859], ["O", 0.8653, 0.3955, 0.9973], ["O", 0.4734, 0.9692, 0.8068], ["Al", 0.677, 0.42, 0.9038], ["Al", 0.8459, 0.9015, 0.5091], ["Al", 0.2035, 0.6713, 0.7262], ["O", 0.4174, 0.4381, 0.8165], ["O", 0.9883, 0.6722, 0.9597], ["Al", 0.7484, 0.0408, 0.7057], ["O", 0.0347, 0.3371, 0.7409], ["Al", 0.9893, 0.8883, 0.6911], ["Al", 0.7204, 0.9417, 0.5798], ["O", 0.6596, 0.4164, 0.7694], ["O", 0.9639, 0.7598, 0.6549], ["Al", 0.2529, 0.71, 0.621], ["O", 0.7652, 0.5504, 0.5439], ["O", 0.0075, 0.064, 0.7891], ["O", 0.6205, 0.109, 0.45], ["Al", 0.9079, 0.2313, 0.9033], ["Al", 0.3909, 0.3646, 0.8688], ["Al", 0.53, 0.6375, 0.6525], ["O", 0.2028, 0.7906, 0.7638], ["Al", 0.853, 0.4221, 0.831], ["Al", 0.3236, 0.5723, 0.8038], ["O", 0.9572, 0.3647, 0.871], ["O", 0.5309, 0.2051, 0.9577], ["O", 0.8093, 0.445, 0.7017], ["O", 0.554, 0.5647, 0.7048], ["Al", 0.273, 0.4093, 0.6276], ["O", 0.1187, 0.1195, 0.4501], ["O", 0.2566, 0.9759, 0.9538], ["Al", 0.5455, 0.3885, 0.6157], ["Al", 0.9251, 0.0981, 0.632], ["O", 0.0576, 0.5952, 0.7234], ["O", 0.6454, 0.7907, 0.5834], ["O", 0.1306, 0.2563, 0.8214], ["O", 0.1588, 0.7738, 0.8971], ["O", 0.0224, 0.8579, 0.8284], ["Al", 0.4461, 0.0112, 0.5431], ["O", 0.2569, 0.322, 0.5803], ["O", 0.2369, 0.005, 0.7901], ["O", 0.5779, 0.0447, 0.8862], ["O", 0.9476, 0.8479, 0.7443], ["O", 0.1998, 0.5564, 0.6168], ["O", 0.4843, 0.9404, 0.4877], ["O", 0.5597, 0.7997, 0.6628], ["Al", 0.2179, 0.5954, 0.9034], ["Al", 0.2375, 0.1263, 0.8296], ["Al", 0.3953, 0.238, 0.5667], ["O", 0.4814, 0.394, 0.5624], ["Al", 0.6039, 0.1332, 0.6281], ["O", 0.6055, 0.049, 0.6784], ["O", 0.9581, 0.4987, 0.4806], ["Al", 0.3559, 0.8865, 0.7802], ["O", 0.3275, 0.9397, 0.6371], ["Al", 0.0083, 0.2252, 0.7842], ["O", 0.3097, 0.0814, 0.5641], ["O", 0.3327, 0.6215, 0.8635], ["Al", 0.6466, 0.633, 0.5647], ["O", 0.9245, 0.5187, 0.7968], ["O", 0.8776, 0.8752, 0.5667], ["O", 0.7596, 0.1961, 0.723], ["O", 0.7435, 0.2666, 0.9074], ["O", 0.5116, 0.6454, 0.5298], ["Al", 0.7975, 0.789, 0.7545], ["O", 0.4703, 0.4472, 0.4732], ["O", 0.379, 0.198, 0.8468], ["O", 0.9658, 0.9606, 0.4812], ["O", 0.9907, 0.2398, 0.9504], ["O", 0.4742, 0.2271, 0.6164], ["Al", 0.4897, 0.845, 0.6081], ["O", 0.7705, 0.078, 0.611], ["Al", 0.0502, 0.489, 0.7663], ["O", 0.4163, 0.4537, 0.6514], ["O", 0.593, 0.7552, 0.8726], ["O", 0.7328, 0.5041, 0.8568], ["O", 0.1904, 0.3466, 0.6686], ["Al", 0.9156, 0.529, 0.5323], ["O", 0.9123, 0.0954, 0.8755], ["Al", 0.1127, 0.4096, 0.8531], ["O", 0.6696, 0.2943, 0.6406], ["O", 0.5244, 0.395, 0.8955], ["O", 0.558, 0.9989, 0.5938], ["Al", 0.4346, 0.7797, 0.5096], ["O", 0.1278, 0.6307, 0.4466], ["O", 0.6401, 0.622, 0.9872], ["Al", 0.4158, 0.465, 0.7091], ["O", 0.2432, 0.4115, 0.8852], ["O", 0.7389, 0.7203, 0.7988], ["Al", 0.5429, 0.8887, 0.907], ["Al", 0.7228, 0.2632, 0.7726], ["O", 0.5107, 0.1594, 0.531], ["O", 0.4038, 0.7287, 0.7991], ["O", 0.374, 0.3765, 0.9836], ["Al", 0.4282, 0.5019, 0.5232], ["O", 0.7533, 0.2535, 0.4854], ["O", 0.2421, 0.5684, 0.9564], ["Al", 0.5525, 0.9089, 0.703], ["Al", 0.0118, 0.0131, 0.8461], ["Al", 0.049, 0.5222, 0.6017], ["O", 0.3145, 0.5602, 0.7409], ["Al", 0.5118, 0.0964, 0.8354], ["Al", 0.1851, 0.3927, 0.5334], ["O", 0.1667, 0.5051, 0.8059], ["O", 0.9822, 0.4907, 0.6518], ["O", 0.4018, 0.9063, 0.724], ["O", 0.5924, 0.2129, 0.8027], ["Al", 0.9261, 0.6107, 0.6863], ["Al", 0.6997, 0.5321, 0.7294], ["O", 0.0587, 0.5722, 0.883], ["O", 0.6213, 0.625, 0.4466], ["Al", 0.6461, 0.1431, 0.9272]]}, "definitions": "The barrier for holes is the channel's valence edge less the insulator's, and that for electrons is the insulator's conduction edge less the channel's. By our own rule, the glass's valence edge passes over one filled level for every 20 anions, which in oxides usually puts it 0.2 to 0.7 eV under the highest, and with nitrogen can put it further. Its conduction edge passes over up to as many empty levels that are spread over fewer than ten atoms.", "run_times": ["r²SCAN and HSE06 on the channel's crystal in our DFT code (8 atoms): 26 s on 16 vCPUs (Intel Xeon).", "melt, quench and vibrations of the glass with PET-MAD, 6 runs (125 atoms): 1,840 to 2,189 s each on 4 vCPUs (Intel Xeon).", "r²SCAN relaxation of the glass in our DFT code, 6 runs (125 atoms): 111 to 282 s each on 16 vCPUs (AMD EPYC, Intel Xeon).", "levels of the glass in our DFT code, once with HSE06 and twice with dielectric-dependent PBE0, 6 runs (125 atoms): 141 to 354 s each on 16 vCPUs (AMD EPYC, Intel Xeon).", "melt and quench of the insulator on the channel with PET-MAD, 10 runs (239 atoms): 743 to 2,150 s each on 16 vCPUs (AMD EPYC, Intel Xeon).", "r²SCAN relaxation of the stack in our DFT code, 10 runs (239 atoms): 76 to 174 s each on 16 vCPUs (AMD EPYC, Intel Xeon)."]}